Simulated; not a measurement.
{"series": "XPS lines: Interstitial H, in a stack of orthorhombic Hf₀.₅Zr₀.₅O₂ between TiN(111) electrodes with 5.6 more O per nm², by its depth", "what_changes": "its depth. The atom with the hole differs too, as each member says", "about": "These values are gathered from the members' own records, and the series may have further members that aren't given here. A pair of members is compared in the methods that have both. The methods disagree on it if two put it in opposite orders, each by more than any stated margin, and it's otherwise too close to tell if one is within that margin. Signs are counted likewise. A percentage is null where the mean size is within the margin. Agreement between methods doesn't show that they're right.", "quantities": [{"quantity": "the change that the defect makes in an atom's Ti 2p binding energy, in eV", "methods_and_checks": ["XPS binding energies by ΔSCF in VASP 6.6.1, with plane waves to 420 eV and PAW potentials, in the meta-GGA r²SCAN, the meta-GGA LAK and the GGA PBEsol, each self-consistent. A binding energy is the total energy with one core electron taken from one atom, less the ground state's, with the atoms held. The valence electrons relax about the hole. The hole is spherical and has no spin, and the other core electrons are frozen, so there are no multiplets, spin–orbit splittings, satellites or widths. The structures were relaxed beforehand in our DFT code's r²SCAN. The runs have the one k-point (¼, ¼, 0), 0.2 eV of Gaussian smearing and no spin. The electron goes to the Fermi level, so the cell stays neutral. The hole's periodic images are removed by this study's own model of a Gaussian charge between grounded plates, with the oxide's calculated optical permittivity. The metal's electrons screen the hole, partly on its own atom, whose gain is counted in the bands within about 1 eV of the Fermi level. Holes are made only in the metal and within about 5.5 Å of it, since in so small a cell a further one and its images can pull the oxide's conduction band down to the Fermi level. The defect has the lowest form that a search found near its site, from starts that were built by rule or proposed by learned potentials. It's named as it was built, and its bonds show what it became. Only a few of the added and near atoms have a hole. Most near ones were picked for a bond to an added atom or for the largest change of their potential in our DFT code, so they aren't typical. The Fermi level sets its charge. Its own images are removed by that model too, with the static permittivity and a charge that is fitted to the far atoms' levels. Each binding energy is calculated as a difference from the same line in a gas, and put on an absolute scale by the measured Ti 2p₃/₂ at 465.4 eV in TiCl₄ (as given in Kahk, Faraday Discuss., 236, 364, 2022). A shift uses no measured value. Against measurements, this study's HSE06 values (r²SCAN's at metals) were off on average by 0.32 eV (28.4%) in 55 shifts of atoms at interfaces or defects (with the right sign in 50 of the 51 of 0.3 eV or more), 0.33 eV (12.1%) in 16 shifts between layers (with the right sign in 16 of the 16 of 0.3 eV or more) and 0.42 eV (42% of a typical shift of 1 eV) in 38 lines counted from another element's or from a metal's Fermi level. Our marks are 25% with nine right signs in ten for each of the first two groups, and 0.5 eV for the third. By those, the first misses. Without GeO₂'s values, whose miss led us to change Ge's PAW file, the first group was 0.29 eV (26.6%) off, and the first misses. 49 more measured values have no calculated one. A measured peak's assignment to a bonding is itself often inferred, and some were measured on another shell, as Ga's and Ge's 3d. As a test of the frozen core, HSE06's shifts between gas molecules were set against all-electron ΔSCF in PySCF: Ti 2p was, in one shift, 0.29 eV (7%) too large. Each value is one atom's, in one small model, and atoms of one bonding differ by a few tenths of an eV in a glass. The core is frozen but for the hole."], "members": [{"member": "interstitial H, 2.6 Å into the electrode from the electrode's outer plane at interface 1: Ti91, bonded to the added H, with bonds to five N and one H", "r²SCAN": -0.05, "LAK": -0.05, "PBEsol": -0.05}, {"member": "interstitial H, 2.2 Å into the orthorhombic Hf₀.₅Zr₀.₅O₂ from the electrode's outer plane at interface 2: Ti10, bonded to the added H, with bonds to three N, three O and one H", "r²SCAN": 0.05, "LAK": 0.04, "PBEsol": 0.06}], "agreement": {"margin": 0.1, "all methods": {"on_each_member's_sign": {"agree": 0, "disagree": 0, "too_close_to_tell": 2}, "on_each_pair's_order": {"agree": 0, "disagree": 0, "too_close_to_tell": 1}}, "LAK against r²SCAN": {"on_each_member's_sign": {"agree": 0, "disagree": 0, "too_close_to_tell": 2}, "on_each_pair's_order": {"agree": 0, "disagree": 0, "too_close_to_tell": 1}, "mean_difference": -0.005, "mean_absolute_difference_as_percent_of_the_mean_size": null, "mean_absolute_difference_in_changes_between_members_as_percent_of_their_mean_size": null}, "PBEsol against r²SCAN": {"on_each_member's_sign": {"agree": 0, "disagree": 0, "too_close_to_tell": 2}, "on_each_pair's_order": {"agree": 0, "disagree": 0, "too_close_to_tell": 1}, "mean_difference": 0.005, "mean_absolute_difference_as_percent_of_the_mean_size": null, "mean_absolute_difference_in_changes_between_members_as_percent_of_their_mean_size": null}}}, {"quantity": "the change that the defect makes in an atom's O 1s binding energy, in eV", "methods_and_checks": ["XPS binding energies by ΔSCF in VASP 6.6.1, with plane waves to 420 eV and PAW potentials, in the meta-GGA r²SCAN, the meta-GGA LAK and the GGA PBEsol, each self-consistent. A binding energy is the total energy with one core electron taken from one atom, less the ground state's, with the atoms held. The valence electrons relax about the hole. The hole is spherical and has no spin, and the other core electrons are frozen, so there are no multiplets, spin–orbit splittings, satellites or widths. The structures were relaxed beforehand in our DFT code's r²SCAN. The runs have the one k-point (¼, ¼, 0), 0.2 eV of Gaussian smearing and no spin. The electron goes to the Fermi level, so the cell stays neutral. The hole's periodic images are removed by this study's own model of a Gaussian charge between grounded plates, with the oxide's calculated optical permittivity. The metal's electrons screen the hole, partly on its own atom, whose gain is counted in the bands within about 1 eV of the Fermi level. Holes are made only in the metal and within about 5.5 Å of it, since in so small a cell a further one and its images can pull the oxide's conduction band down to the Fermi level. The defect has the lowest form that a search found near its site, from starts that were built by rule or proposed by learned potentials. It's named as it was built, and its bonds show what it became. Only a few of the added and near atoms have a hole. Most near ones were picked for a bond to an added atom or for the largest change of their potential in our DFT code, so they aren't typical. The Fermi level sets its charge. Its own images are removed by that model too, with the static permittivity and a charge that is fitted to the far atoms' levels. Each binding energy is calculated as a difference from the same line in a gas, and put on an absolute scale by the measured O 1s at 539.9 eV in H₂O (as given in Huang, J. Chem. Theory Comput., 20, 7990, 2024). A shift uses no measured value. Against measurements, this study's HSE06 values (r²SCAN's at metals) were off on average by 0.32 eV (28.4%) in 55 shifts of atoms at interfaces or defects (with the right sign in 50 of the 51 of 0.3 eV or more), 0.33 eV (12.1%) in 16 shifts between layers (with the right sign in 16 of the 16 of 0.3 eV or more) and 0.42 eV (42% of a typical shift of 1 eV) in 38 lines counted from another element's or from a metal's Fermi level. Our marks are 25% with nine right signs in ten for each of the first two groups, and 0.5 eV for the third. By those, the first misses. Without GeO₂'s values, whose miss led us to change Ge's PAW file, the first group was 0.29 eV (26.6%) off, and the first misses. 49 more measured values have no calculated one. A measured peak's assignment to a bonding is itself often inferred, and some were measured on another shell, as Ga's and Ge's 3d. Of the shifts in the first two groups, O's 12 were 0.50 eV (32.1%) off. As a test of the frozen core, HSE06's shifts between gas molecules were set against all-electron ΔSCF in PySCF: O 1s was, on average over 15 shifts, 0.02 eV (1%) off. Each value is one atom's, in one small model, and atoms of one bonding differ by a few tenths of an eV in a glass. The core is frozen but for the hole."], "members": [{"member": "interstitial H, 2.5 Å into the orthorhombic Hf₀.₅Zr₀.₅O₂ from the electrode's outer plane at interface 1: O147, 2.1 Å from the defect's centre, with bonds to three Ti and one Hf", "r²SCAN": -0.52, "LAK": -0.54, "PBEsol": -0.45}, {"member": "interstitial H, 2.2 Å into the orthorhombic Hf₀.₅Zr₀.₅O₂ from the electrode's outer plane at interface 2: O319, 2.6 Å from the defect's centre, with bonds to two Hf and two Zr", "r²SCAN": -0.16, "LAK": -0.17, "PBEsol": -0.15}], "agreement": {"margin": 0.1, "all methods": {"on_each_member's_sign": {"agree": 2, "disagree": 0}, "on_each_pair's_order": {"agree": 1, "disagree": 0}}, "LAK against r²SCAN": {"on_each_member's_sign": {"agree": 2, "disagree": 0}, "on_each_pair's_order": {"agree": 1, "disagree": 0}, "mean_difference": -0.015, "mean_absolute_difference_as_percent_of_the_mean_size": 4.4, "mean_absolute_difference_in_changes_between_members_as_percent_of_their_mean_size": 2.8}, "PBEsol against r²SCAN": {"on_each_member's_sign": {"agree": 2, "disagree": 0}, "on_each_pair's_order": {"agree": 1, "disagree": 0}, "mean_difference": 0.04, "mean_absolute_difference_as_percent_of_the_mean_size": 11.8, "mean_absolute_difference_in_changes_between_members_as_percent_of_their_mean_size": 16.7}}}]}